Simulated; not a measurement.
{"material": "amorphous La₀.₉Al₀.₁O₀.₉₁N₀.₃₉ on Si", "family": "amorphous insulators on silicon, germanium and other cubic channels", "design": {"channel": "Si", "host": "La", "guest": "Al", "share": 0.1, "nitrogen": 0.3}, "what": "one periodic stack of amorphous La₀.₉Al₀.₁O₀.₉₁N₀.₃₉ and Si(001), with two interfaces", "formula": "Al5La41N22O52Si88", "method": "A stack is periodic, with two abrupt interfaces on Si(001), and has no native oxide, interlayer, hydrogen or fixed charge. The insulator has just enough extra anions to take the electrons of the faces' cut bonds. The insulator was melted and quenched between the faces by the learned potential PET-MAD, with every mass set to 25 u, under restraints that keep the channel whole, its back bonds free of anions, the anions apart and the film unpolarised. Then r²SCAN relaxed it for up to about eight steps at one k-point, with the channel's inner planes held, and lined up the two sides by the potentials at their atoms. The insulator's edges are medians over 6 cells of the glass alone, which PET-MAD quenched and r²SCAN relaxed. They are from PBE0 with 1/ε∞ of exact exchange, in one snapshot of PET-MAD's zero-point and 300 K vibrations. The channel's edges are HSE06's at r²SCAN's lattice, with the valence edge raised as spin–orbit coupling raises r²SCAN's. The code is our DFT code, but for the channel's lattice and spin–orbit shift and the glass's ε∞, which are VASP's.", "check_against_measurements": {"summary": "This method failed its check, against internal photoemission from one group on 12 channels and photoemission from seven groups on silicon. Between channels, a change in the insulator's conduction edge over the channel's valence edge was 0.68 eV off (root mean square), where 0.5 was allowed and predicting no change gives 0.70. A change of insulator was 0.69 eV off for electrons, against 0.64, and 0.87 for holes, against 0.92. Without silica, both were about twice as far off as predicting no change. Against internal photoemission, the conduction edges of insulators other than silica lay 0.5 eV too low on silicon, on average, and 0.5 eV too high on germanium. Barriers for holes were 0.7 eV too high on average, and Al₂O₃'s and HfO₂'s on silicon 0.9 to 2.3 eV too high. Nine of the alloy channels weren't compared, SiGe among them. The channel's gap, which the barrier for electrons subtracts, is unchecked, as are the density, the permittivity and the bonds.", "properties": {}}, "caveats": ["The potential feels no long-range field, and it sets where the ions near the interface end up, and so the interface's dipole. Melting eight pairs again in r²SCAN moved their mean barriers by up to 0.7 eV, and the standard errors leave that out.", "A stack has a gap if r²SCAN gives it over 0.3 eV at its one k-point. The others are averaged in, and the mean is unsound if they are the majority.", "By our own rule, a cell is partly crystallised if its cations' strongest Bragg peak is over half a perfect crystal's. Glassy ones have 0.15 to 0.4 of it, and some lie between.", "The hybrid's gaps of these glasses can miss those of real films by about 2 eV either way. Silica's is 9.9 eV against a measured 8.9 (Afanas'ev and Stesmans, 2000)."], "against_photoemission": "This very pair wasn't compared. In the check's AlLaO₃ on Si, the insulator's conduction edge over the channel's valence edge is within 0.1 eV of one group's measured value, and the barrier for holes is 0.36 eV above what follows from that group's gap of the insulator. Nitrogen moves the valence edge, and this design may miss by another amount.", "this_stack": {"electron_barrier_ev": 0.699, "hole_barrier_ev": 1.293, "r2scan_gap_at_one_k_point_ev": 0.4}, "mean_of_all_stacks": {"electron_barrier_ev": 0.643, "hole_barrier_ev": 1.344, "percent_with_a_gap": 100.0}, "partly_crystallised": false, "strongest_bragg_peak_of_the_cations": 0.385, "mean_atom_of_the_channel_faces": {"bonds_to_insulator_anions": 1.875, "bonds_to_insulator_cations": 0.0, "bonds_along_the_face": 0.0, "share_with_under_four_bonds": 0.125}, "largest_force_left_ev_angstrom": 0.309, "quench_ps": 13.8, "structure_from_learned_potential": {"lattice_angstrom": [[10.88, 0.0, 0.0], [0.0, 10.88, 0.0], [0.0, 0.0, 33.718]], "sites_fractional": [["Si", 0.0502, 0.0517, 0.4106], ["Si", 0.2343, 0.2594, 0.3987], ["Si", 0.9805, 0.4729, 0.4007], ["Si", 0.2893, 0.7413, 0.4094], ["Si", 0.4818, 0.9652, 0.4018], ["Si", 0.7622, 0.2739, 0.4061], ["Si", 0.4411, 0.4657, 0.4086], ["Si", 0.7656, 0.7659, 0.4017], ["Si", 0.1154, 0.3744, 0.3568], ["Si", 0.3776, 0.1272, 0.3645], ["Si", 0.1321, 0.874, 0.3705], ["Si", 0.3771, 0.6166, 0.3623], ["Si", 0.6117, 0.3725, 0.3657], ["Si", 0.8806, 0.1267, 0.3676], ["Si", 0.6296, 0.8748, 0.3612], ["Si", 0.8765, 0.6259, 0.3632], ["Si", 0.992, 0.2442, 0.3211], ["Si", 0.2494, 0.9975, 0.3254], ["Si", 0.0044, 0.7568, 0.325], ["Si", 0.2488, 0.5, 0.3214], ["Si", 0.4997, 0.2481, 0.3225], ["Si", 0.7565, 0.0046, 0.3237], ["Si", 0.5018, 0.7461, 0.3226], ["Si", 0.7425, 0.4998, 0.3245], ["Si", 0.125, 0.125, 0.2823], ["Si", 0.375, 0.375, 0.2823], ["Si", 0.125, 0.625, 0.2823], ["Si", 0.375, 0.875, 0.2823], ["Si", 0.625, 0.125, 0.2823], ["Si", 0.875, 0.375, 0.2823], ["Si", 0.625, 0.625, 0.2823], ["Si", 0.875, 0.875, 0.2823], ["Si", 0.0, 0.0, 0.242], ["Si", 0.25, 0.25, 0.242], ["Si", 0.0, 0.5, 0.242], ["Si", 0.25, 0.75, 0.242], ["Si", 0.5, 0.0, 0.242], ["Si", 0.75, 0.25, 0.242], ["Si", 0.5, 0.5, 0.242], ["Si", 0.75, 0.75, 0.242], ["Si", 0.125, 0.375, 0.2017], ["Si", 0.375, 0.125, 0.2017], ["Si", 0.125, 0.875, 0.2017], ["Si", 0.375, 0.625, 0.2017], ["Si", 0.625, 0.375, 0.2017], ["Si", 0.875, 0.125, 0.2017], ["Si", 0.625, 0.875, 0.2017], ["Si", 0.875, 0.625, 0.2017], ["Si", 0.0, 0.25, 0.1613], ["Si", 0.25, 0.0, 0.1613], ["Si", 0.0, 0.75, 0.1613], ["Si", 0.25, 0.5, 0.1613], ["Si", 0.5, 0.25, 0.1613], ["Si", 0.75, 0.0, 0.1613], ["Si", 0.5, 0.75, 0.1613], ["Si", 0.75, 0.5, 0.1613], ["Si", 0.125, 0.125, 0.121], ["Si", 0.375, 0.375, 0.121], ["Si", 0.125, 0.625, 0.121], ["Si", 0.375, 0.875, 0.121], ["Si", 0.625, 0.125, 0.121], ["Si", 0.875, 0.375, 0.121], ["Si", 0.625, 0.625, 0.121], ["Si", 0.875, 0.875, 0.121], ["Si", 0.0052, 0.9963, 0.0808], ["Si", 0.2496, 0.253, 0.0814], ["Si", 0.0044, 0.4985, 0.0805], ["Si", 0.2561, 0.7451, 0.079], ["Si", 0.5054, 0.9962, 0.079], ["Si", 0.7497, 0.2484, 0.0797], ["Si", 0.5057, 0.4955, 0.0801], ["Si", 0.7464, 0.752, 0.0797], ["Si", 0.1309, 0.3783, 0.039], ["Si", 0.3796, 0.1312, 0.0431], ["Si", 0.134, 0.8748, 0.0392], ["Si", 0.3901, 0.6221, 0.0385], ["Si", 0.6287, 0.3723, 0.0371], ["Si", 0.882, 0.1248, 0.0416], ["Si", 0.6237, 0.8693, 0.0346], ["Si", 0.8748, 0.6221, 0.0425], ["Si", 0.021, 0.234, 0.0002], ["Si", 0.2425, 0.0324, 0.0014], ["Si", 0.9819, 0.7627, 0.0029], ["Si", 0.2829, 0.4806, 0.9987], ["Si", 0.4789, 0.263, 0.9976], ["Si", 0.784, 0.9792, 0.0008], ["Si", 0.5271, 0.711, 0.989], ["Si", 0.7474, 0.5132, 0.9982], ["La", 0.1108, 0.8238, 0.572], ["La", 0.3945, 0.88, 0.4904], ["O", 0.1676, 0.3678, 0.8987], ["N", 0.6935, 0.6435, 0.5799], ["O", 0.3082, 0.6148, 0.6646], ["N", 0.9653, 0.2924, 0.9573], ["O", 0.819, 0.5568, 0.8201], ["N", 0.2061, 0.4467, 0.5083], ["O", 0.2657, 0.168, 0.8631], ["O", 0.4784, 0.4361, 0.7096], ["N", 0.7838, 0.5187, 0.5117], ["La", 0.0284, 0.4882, 0.9295], ["O", 0.525, 0.9073, 0.7902], ["La", 0.1732, 0.3262, 0.8272], ["N", 0.4431, 0.6543, 0.7748], ["N", 0.6518, 0.6227, 0.9803], ["La", 0.8928, 0.9116, 0.9061], ["O", 0.8982, 0.3428, 0.579], ["O", 0.1844, 0.9048, 0.5054], ["O", 0.3446, 0.4555, 0.8349], ["O", 0.2969, 0.3023, 0.7636], ["N", 0.7525, 0.0169, 0.5267], ["La", 0.1782, 0.1217, 0.5044], ["O", 0.0331, 0.7022, 0.9624], ["O", 0.5302, 0.2318, 0.8136], ["La", 0.5477, 0.6603, 0.7054], ["O", 0.0592, 0.4487, 0.6696], ["Al", 0.953, 0.1348, 0.826], ["La", 0.926, 0.6189, 0.7435], ["O", 0.5564, 0.6238, 0.8613], ["La", 0.1653, 0.1115, 0.6429], ["La", 0.2131, 0.8145, 0.6888], ["La", 0.7007, 0.5955, 0.909], ["O", 0.0485, 0.5316, 0.4407], ["O", 0.9889, 0.9956, 0.452], ["La", 0.3077, 0.0872, 0.7544], ["O", 0.5686, 0.4172, 0.9106], ["O", 0.461, 0.4817, 0.5874], ["La", 0.8983, 0.3389, 0.6475], ["La", 0.4819, 0.4137, 0.7822], ["N", 0.6887, 0.2358, 0.4491], ["N", 0.1278, 0.1258, 0.9879], ["O", 0.1311, 0.5448, 0.7561], ["O", 0.0383, 0.6124, 0.5936], ["O", 0.2673, 0.7204, 0.8758], ["O", 0.2413, 0.5513, 0.9581], ["La", 0.5585, 0.0635, 0.5558], ["O", 0.9022, 0.8792, 0.6047], ["O", 0.9369, 0.2955, 0.8191], ["O", 0.6204, 0.2222, 0.5994], ["O", 0.8853, 0.8711, 0.9864], ["La", 0.7667, 0.0297, 0.4592], ["N", 0.1539, 0.1584, 0.4279], ["Al", 0.2036, 0.4979, 0.4557], ["O", 0.2109, 0.9088, 0.6287], ["La", 0.5106, 0.7267, 0.6025], ["La", 0.8882, 0.0955, 0.5759], ["O", 0.5461, 0.012, 0.4439], ["N", 0.7754, 0.7725, 0.451], ["La", 0.2424, 0.436, 0.7097], ["La", 0.3782, 0.5533, 0.5217], ["O", 0.5277, 0.19, 0.9588], ["O", 0.7001, 0.8841, 0.8769], ["O", 0.7248, 0.4556, 0.6436], ["La", 0.7483, 0.265, 0.9348], ["O", 0.0365, 0.5182, 0.8468], ["La", 0.1178, 0.1633, 0.918], ["N", 0.969, 0.7993, 0.7081], ["O", 0.29, 0.6774, 0.5685], ["N", 0.2505, 0.8683, 0.7832], ["N", 0.3081, 0.3822, 0.4244], ["N", 0.3838, 0.8596, 0.4185], ["O", 0.8574, 0.0339, 0.7992], ["O", 0.8982, 0.7025, 0.8865], ["O", 0.2961, 0.3041, 0.6473], ["O", 0.7143, 0.6484, 0.7468], ["La", 0.724, 0.5169, 0.4505], ["O", 0.4118, 0.8445, 0.714], ["La", 0.5075, 0.3533, 0.6436], ["La", 0.2315, 0.7894, 0.9433], ["O", 0.4545, 0.0104, 0.8746], ["La", 0.6491, 0.0457, 0.8281], ["Al", 0.8924, 0.4279, 0.8431], ["O", 0.7522, 0.0325, 0.9565], ["La", 0.0508, 0.7824, 0.4615], ["N", 0.8681, 0.3825, 0.4171], ["Al", 0.4075, 0.8207, 0.766], ["La", 0.8311, 0.657, 0.6291], ["La", 0.2649, 0.9534, 0.8521], ["La", 0.2312, 0.6484, 0.8081], ["O", 0.9363, 0.127, 0.646], ["N", 0.2596, 0.6654, 0.4536], ["N", 0.6752, 0.7785, 0.6571], ["La", 0.2186, 0.5166, 0.6133], ["O", 0.9415, 0.1065, 0.8773], ["La", 0.4645, 0.2423, 0.8813], ["N", 0.1764, 0.0358, 0.7078], ["O", 0.9791, 0.7279, 0.5204], ["La", 0.9915, 0.5058, 0.5323], ["La", 0.6353, 0.7182, 0.8095], ["Al", 0.9416, 0.6513, 0.8404], ["La", 0.4769, 0.2198, 0.4545], ["O", 0.993, 0.7412, 0.8011], ["O", 0.1201, 0.9326, 0.9036], ["La", 0.6877, 0.4304, 0.5671], ["O", 0.0921, 0.0792, 0.5669], ["N", 0.4615, 0.7508, 0.9453], ["La", 0.3913, 0.5494, 0.8988], ["N", 0.3921, 0.1061, 0.5076], ["O", 0.3181, 0.9835, 0.9624], ["O", 0.1044, 0.1035, 0.8047], ["O", 0.6565, 0.1567, 0.8865], ["O", 0.8408, 0.4216, 0.892], ["La", 0.8349, 0.9232, 0.6698], ["La", 0.5471, 0.9583, 0.9305], ["La", 0.0282, 0.9319, 0.766], ["O", 0.3769, 0.3689, 0.9833], ["O", 0.5031, 0.4905, 0.4532], ["N", 0.532, 0.8463, 0.5458], ["La", 0.7509, 0.7719, 0.5283]]}, "structure_after_r2scan": {"lattice_angstrom": [[10.88, 0.0, 0.0], [0.0, 10.88, 0.0], [0.0, 0.0, 33.718]], "sites_fractional": [["Si", 0.0477, 0.0516, 0.4097], ["Si", 0.2339, 0.26, 0.3982], ["Si", 0.9772, 0.4728, 0.3999], ["Si", 0.2839, 0.7449, 0.4077], ["Si", 0.478, 0.9664, 0.4013], ["Si", 0.7603, 0.2729, 0.4054], ["Si", 0.4405, 0.467, 0.4086], ["Si", 0.7596, 0.7646, 0.4004], ["Si", 0.1145, 0.3759, 0.3567], ["Si", 0.3762, 0.1281, 0.3644], ["Si", 0.131, 0.8751, 0.3703], ["Si", 0.3755, 0.617, 0.3625], ["Si", 0.6077, 0.3712, 0.3661], ["Si", 0.88, 0.1279, 0.3673], ["Si", 0.6247, 0.877, 0.3603], ["Si", 0.8756, 0.6263, 0.3622], ["Si", 0.9923, 0.2449, 0.3209], ["Si", 0.2493, 0.9975, 0.325], ["Si", 0.0043, 0.7576, 0.3245], ["Si", 0.2488, 0.4998, 0.3211], ["Si", 0.4984, 0.2472, 0.3222], ["Si", 0.7569, 0.0042, 0.3234], ["Si", 0.5, 0.7445, 0.3222], ["Si", 0.7405, 0.4986, 0.3244], ["Si", 0.125, 0.125, 0.2823], ["Si", 0.375, 0.375, 0.2823], ["Si", 0.125, 0.625, 0.2823], ["Si", 0.375, 0.875, 0.2823], ["Si", 0.625, 0.125, 0.2823], ["Si", 0.875, 0.375, 0.2823], ["Si", 0.625, 0.625, 0.2823], ["Si", 0.875, 0.875, 0.2823], ["Si", 0.0, 0.0, 0.242], ["Si", 0.25, 0.25, 0.242], ["Si", 0.0, 0.5, 0.242], ["Si", 0.25, 0.75, 0.242], ["Si", 0.5, 0.0, 0.242], ["Si", 0.75, 0.25, 0.242], ["Si", 0.5, 0.5, 0.242], ["Si", 0.75, 0.75, 0.242], ["Si", 0.125, 0.375, 0.2017], ["Si", 0.375, 0.125, 0.2017], ["Si", 0.125, 0.875, 0.2017], ["Si", 0.375, 0.625, 0.2017], ["Si", 0.625, 0.375, 0.2017], ["Si", 0.875, 0.125, 0.2017], ["Si", 0.625, 0.875, 0.2017], ["Si", 0.875, 0.625, 0.2017], ["Si", 0.0, 0.25, 0.1613], ["Si", 0.25, 0.0, 0.1613], ["Si", 0.0, 0.75, 0.1613], ["Si", 0.25, 0.5, 0.1613], ["Si", 0.5, 0.25, 0.1613], ["Si", 0.75, 0.0, 0.1613], ["Si", 0.5, 0.75, 0.1613], ["Si", 0.75, 0.5, 0.1613], ["Si", 0.125, 0.125, 0.121], ["Si", 0.375, 0.375, 0.121], ["Si", 0.125, 0.625, 0.121], ["Si", 0.375, 0.875, 0.121], ["Si", 0.625, 0.125, 0.121], ["Si", 0.875, 0.375, 0.121], ["Si", 0.625, 0.625, 0.121], ["Si", 0.875, 0.875, 0.121], ["Si", 0.0026, 0.9986, 0.0806], ["Si", 0.2479, 0.2544, 0.0815], ["Si", 0.0056, 0.4974, 0.0816], ["Si", 0.2543, 0.7471, 0.0789], ["Si", 0.5031, 0.9973, 0.0789], ["Si", 0.7505, 0.247, 0.0806], ["Si", 0.5019, 0.4982, 0.0805], ["Si", 0.7437, 0.7547, 0.08], ["Si", 0.1271, 0.3783, 0.0392], ["Si", 0.3749, 0.1304, 0.0429], ["Si", 0.1323, 0.8783, 0.039], ["Si", 0.3863, 0.6239, 0.0382], ["Si", 0.6209, 0.3639, 0.0391], ["Si", 0.8801, 0.1276, 0.0408], ["Si", 0.6192, 0.87, 0.0341], ["Si", 0.8832, 0.6283, 0.0445], ["Si", 0.016, 0.2397, 0.9995], ["Si", 0.236, 0.0365, 0.0003], ["Si", 0.9809, 0.7687, 0.0026], ["Si", 0.2768, 0.482, 0.9996], ["Si", 0.4698, 0.2629, 0.9972], ["Si", 0.7788, 0.9816, 0.0014], ["Si", 0.5236, 0.7105, 0.9891], ["Si", 0.7235, 0.5317, 0.0138], ["La", 0.1022, 0.8256, 0.571], ["La", 0.3888, 0.8779, 0.4901], ["O", 0.1686, 0.3747, 0.8983], ["N", 0.6953, 0.637, 0.5798], ["O", 0.2827, 0.6067, 0.6654], ["N", 0.9557, 0.3038, 0.9575], ["O", 0.8025, 0.5584, 0.8219], ["N", 0.1987, 0.4546, 0.5077], ["O", 0.2514, 0.1694, 0.8615], ["O", 0.4565, 0.4248, 0.7075], ["N", 0.778, 0.5068, 0.511], ["La", 0.026, 0.4957, 0.9265], ["O", 0.5151, 0.9029, 0.7875], ["La", 0.1571, 0.3295, 0.8246], ["N", 0.4304, 0.6514, 0.7719], ["N", 0.653, 0.6208, 0.9815], ["La", 0.886, 0.9077, 0.9068], ["O", 0.8821, 0.3487, 0.5848], ["O", 0.1781, 0.9033, 0.5046], ["O", 0.333, 0.4524, 0.8332], ["O", 0.2776, 0.3014, 0.7625], ["N", 0.7428, 0.0222, 0.5268], ["La", 0.1704, 0.1188, 0.5036], ["O", 0.028, 0.7082, 0.9616], ["O", 0.5159, 0.2259, 0.8119], ["La", 0.5344, 0.6473, 0.7033], ["O", 0.9948, 0.4628, 0.6823], ["Al", 0.937, 0.1333, 0.8259], ["La", 0.9176, 0.607, 0.7398], ["O", 0.5411, 0.6232, 0.8596], ["La", 0.1453, 0.111, 0.6422], ["La", 0.2018, 0.8136, 0.6881], ["La", 0.6827, 0.6009, 0.9063], ["O", 0.0439, 0.5313, 0.4401], ["O", 0.9856, 0.9966, 0.4511], ["La", 0.291, 0.086, 0.7542], ["O", 0.5558, 0.4195, 0.9101], ["O", 0.4483, 0.478, 0.5861], ["La", 0.8608, 0.3315, 0.6536], ["La", 0.4654, 0.4076, 0.7797], ["N", 0.6855, 0.2335, 0.4482], ["N", 0.1233, 0.1318, 0.9861], ["O", 0.1184, 0.5325, 0.7598], ["O", 0.0325, 0.6133, 0.5943], ["O", 0.2536, 0.7171, 0.8762], ["O", 0.2319, 0.553, 0.9593], ["La", 0.5501, 0.0584, 0.557], ["O", 0.8878, 0.8754, 0.6012], ["O", 0.9189, 0.2943, 0.8197], ["O", 0.6115, 0.2128, 0.6035], ["O", 0.8804, 0.8736, 0.9872], ["La", 0.7626, 0.0306, 0.4592], ["N", 0.1516, 0.1583, 0.4267], ["Al", 0.1994, 0.5003, 0.4543], ["O", 0.1965, 0.9103, 0.6283], ["La", 0.511, 0.7216, 0.6014], ["La", 0.8743, 0.101, 0.5765], ["O", 0.5435, 0.0109, 0.4433], ["N", 0.7793, 0.7744, 0.4491], ["La", 0.2138, 0.4324, 0.7085], ["La", 0.3717, 0.5572, 0.5193], ["O", 0.5207, 0.1921, 0.9585], ["O", 0.6898, 0.8812, 0.8792], ["O", 0.6898, 0.4526, 0.6456], ["La", 0.7385, 0.2614, 0.9327], ["O", 0.021, 0.5149, 0.8474], ["La", 0.1056, 0.1683, 0.9164], ["N", 0.9585, 0.7945, 0.7071], ["O", 0.2845, 0.6824, 0.5666], ["N", 0.239, 0.8667, 0.7807], ["N", 0.3076, 0.3833, 0.4239], ["N", 0.3776, 0.8632, 0.4178], ["O", 0.8418, 0.032, 0.7992], ["O", 0.8903, 0.7, 0.8873], ["O", 0.2619, 0.3132, 0.6452], ["O", 0.6974, 0.6222, 0.7448], ["La", 0.725, 0.5188, 0.4504], ["O", 0.4017, 0.8384, 0.7113], ["La", 0.487, 0.3467, 0.6428], ["La", 0.2285, 0.7917, 0.9426], ["O", 0.4419, 0.0094, 0.8737], ["La", 0.635, 0.0381, 0.8281], ["Al", 0.8756, 0.4273, 0.8438], ["O", 0.745, 0.0327, 0.9569], ["La", 0.0453, 0.78, 0.4608], ["N", 0.8671, 0.38, 0.4166], ["Al", 0.3964, 0.8185, 0.7633], ["La", 0.8272, 0.6429, 0.6312], ["La", 0.2519, 0.9554, 0.8506], ["La", 0.2191, 0.6504, 0.8075], ["O", 0.9169, 0.1234, 0.6466], ["N", 0.2541, 0.6673, 0.4516], ["N", 0.6671, 0.7703, 0.6558], ["La", 0.2174, 0.5199, 0.609], ["O", 0.9271, 0.1068, 0.8776], ["La", 0.4507, 0.2416, 0.8791], ["N", 0.1632, 0.0396, 0.707], ["O", 0.9747, 0.7227, 0.5197], ["La", 0.9833, 0.5045, 0.5331], ["La", 0.6199, 0.7081, 0.8057], ["Al", 0.9289, 0.6501, 0.8403], ["La", 0.4752, 0.217, 0.4548], ["O", 0.9847, 0.7397, 0.8018], ["O", 0.1115, 0.9369, 0.9033], ["La", 0.6775, 0.4267, 0.5668], ["O", 0.0774, 0.0791, 0.5656], ["N", 0.4613, 0.7461, 0.9447], ["La", 0.3748, 0.5426, 0.898], ["N", 0.3858, 0.1022, 0.5081], ["O", 0.3131, 0.9834, 0.9622], ["O", 0.0872, 0.102, 0.8044], ["O", 0.6435, 0.1547, 0.8856], ["O", 0.8258, 0.4254, 0.8931], ["La", 0.8224, 0.9164, 0.6676], ["La", 0.5407, 0.9594, 0.93], ["La", 0.0127, 0.9266, 0.7653], ["O", 0.3716, 0.3716, 0.9837], ["O", 0.5015, 0.4976, 0.453], ["N", 0.5305, 0.8416, 0.5455], ["La", 0.7525, 0.7782, 0.5313]]}, "definitions": "The barrier for holes is the channel's valence edge less the insulator's, and that for electrons is the insulator's conduction edge less the channel's. By our own rule, the glass's valence edge passes over one filled level for every 20 anions, which in oxides usually puts it 0.2 to 0.7 eV under the highest, and with nitrogen can put it further. Its conduction edge passes over up to as many empty levels that are spread over fewer than ten atoms.", "run_times": ["r²SCAN and HSE06 on the channel's crystal in our DFT code (8 atoms): 26 s on 16 vCPUs (Intel Xeon).", "melt, quench and vibrations of the glass with PET-MAD, 6 runs (92 atoms): 1,644 to 2,955 s each on 4 vCPUs (AMD EPYC).", "r²SCAN relaxation of the glass in our DFT code, 6 runs (92 atoms): 288 to 841 s each on 16 vCPUs (AMD EPYC, Intel Xeon).", "levels of the glass in our DFT code, once with HSE06 and twice with dielectric-dependent PBE0, 6 runs (92 atoms): 302 to 746 s each on 16 vCPUs (AMD EPYC, Intel Xeon).", "melt and quench of the insulator on the channel with PET-MAD, 10 runs (208 atoms): 498 to 1,017 s each on 16 vCPUs (AMD EPYC, Intel Xeon).", "r²SCAN relaxation of the stack in our DFT code, 10 runs (208 atoms): 173 to 416 s each on 16 vCPUs (AMD EPYC, Intel Xeon)."]}